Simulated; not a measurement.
{"formula": "Pb5Te4S", "space_group": "R-3m", "property": "effective masses", "method": {"name": "r²SCAN+rVV10 without spin–orbit coupling or phonons, as the bare bands' conductivity masses, averaged over each edge's carriers at 300 K", "program": "The DFT code and BoltzTraP2 26.3.1", "known_error": "In our tests on two lead chalcogenides, of whose gaps spin–orbit coupling takes much, masses without it were about four times the measured ones or more."}, "notes": ["A carrier's mass is the harmonic mean over directions.", "The distance to the next band is the least at one k-point, among the states within 0.1 eV of the edge.", "Coordinates of k are in the reciprocal axes of the conventional cell.", "The remaining notes are on the crystal's structure and ground state.", "The ground state's two gaps alone don't show whether spin–orbit coupling has inverted the bands.", "Without spin–orbit coupling, the gap in r²SCAN+rVV10 of a compound of Pb, Bi or Po can be far wider than the real one, as it is in PbTe and Bi₂Te₃.", "With spin–orbit coupling a gap in r²SCAN+rVV10 is usually too narrow, unless the bands are inverted, so it needn't be nearer the real one than the gap without."], "caution": "Some of these results are doubtful; see the notes after them.", "values": {"electron_mass_mₑ": 0.19, "electron_masses_by_direction_mₑ": {"in the ab plane": 0.2, "along c": 0.18}, "electron_density_of_states_mass_mₑ": 0.42, "effective_density_of_conduction_states_at_300_K_per_cm3": 6.9e+18, "conduction_bottom_at": "zone-boundary point k = (0.5, 0, 0.5)", "distance_to_the_next_conduction_band_eV": 0.5, "hole_mass_mₑ": 0.17, "hole_masses_by_direction_mₑ": {"in the ab plane": 0.13, "along c": 0.44}, "hole_density_of_states_mass_mₑ": 0.19, "effective_density_of_valence_states_at_300_K_per_cm3": 2.1e+18, "valence_top_at": "zone-boundary point k = (0, 0, 1.5)", "distance_to_the_next_valence_band_eV": 0.34}, "structure": {"cell": {"a": 4.512, "c": 55.154}, "sites": [["Pb", "3a", 0, 0, 0], ["Pb", "6c", 0, 0, 0.1946], ["Pb", "6c", 0, 0, 0.4026], ["Te", "6c", 0, 0, 0.1039], ["Te", "6c", 0, 0, 0.2987], ["S", "3b", 0, 0, 0.5]], "relaxed_in": "r²SCAN+rVV10", "starting_structure": "a calculated one from the Alexandria database"}, "ground_state": {"method": "r²SCAN+rVV10", "program": "dft", "energy_above_hull_meV_per_atom": 14, "magnetic_order": "none"}, "notes_on_the_results": {"notes": ["Spin–orbit coupling, which is left out, takes much of HSE06's gap, so the real masses may be far from these, and even several times lighter.", "Spin–orbit coupling may invert these bands, which would make these masses false."]}, "run_times": {"this_property": ["r²SCAN+rVV10 single point with band energies (10 atoms, 100 k-points, bands at 24 k-points): 15 s on 4 vCPUs (Intel Xeon).", "r²SCAN+rVV10 single point with band energies, 5 runs (10 atoms, 100 k-points): from 25 s (bands at 262 k-points) to 40 s (bands at 160 k-points) on 16 vCPUs, summing to 2.6 min.", "BoltzTraP2, band interpolation and Boltzmann transport (10 atoms, 3 bands, 683 irreducible k-points): 15 s on 4 vCPUs (AMD EPYC).", "Together these used 44 vCPU-minutes."]}}